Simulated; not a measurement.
{"reaction": "[Be(NMe2)2]2 → 2 Be(NMe2)2", "what": "Splitting the dimer of bis(dimethylamido)beryllium, in the gas", "ligands": {"NMe2": "dimethylamido"}, "about": "Each species is calculated as one uncharged molecule in vacuum, in its lowest form found, whatever its form in a real solid, liquid or vapour. Molecules are chosen to fill series, and some have never been made.", "series": ["Splitting the dimer of M(NMe2)2, in the gas", "Splitting the dimer of BeZ2, in the gas"], "method": {"program": "The DFT code, in Gaussian basis sets, with all electrons and scalar relativity (X2C).", "structures": "Shapes, conformers and spins were searched with the learned potential OrbMol-v2. The lowest few of each spin were then relaxed in PBE0-D3(BJ), which also gave the harmonic vibrations. That used x2c-TZVPPall on C and H, and the energies' basis on other atoms.", "energies": "Single points on those structures, each with a search for lower electronic states, in x2c-TZVPPall (quadruple zeta from K on) with added diffuse functions, and with no counterpoise correction. Open shells are unrestricted, and so is a singlet where that lowers it. Each species has the spin that is lowest in ωB97M-V, which is the main method. ωB97M(2) is a double hybrid.", "CCSD(T)": "On restricted Hartree–Fock orbitals, in x2c-TZVPPall, plus MP2's change on going to x2c-QZVPPall with added diffuse functions. Hf to Hg instead have cc-pwCVTZ-PP and cc-pwCVQZ-PP, with core potentials. The valence is correlated, with any shells just under it, and the rest is frozen. It isn't extrapolated to a complete basis.", "thermal_terms": "An ideal gas at 1 bar, of rigid rotors with PBE0-D3(BJ)'s unscaled harmonic vibrations. The entropy of modes under about 100 cm⁻¹ is damped by Grimme's formula. Only one conformer counts, so entropies and free energies of floppy molecules are rough. All the methods share these terms, and the spin–orbit shift.", "charges_and_bond_orders": "Intrinsic charges and spin populations come from the DFT code's own form of intrinsic atomic orbitals, and bond orders are Wiberg–Mayer indices in similar orbitals.", "spin_orbit_coupling": "Only degenerate radicals' first-order lowering is counted, from their PBE0 orbitals, or for a free atom from the DFT code's built-in PBE atom."}, "check_against_measurements": "This reaction counts as unchecked, as the check had too few cases like it. On 20 measured enthalpies of splitting dimers (halides of Li, Na, K, Al, Ga, In, Sn and Fe, and Al2Me6), ωB97M-V is off by a mean of 5 kJ/mol (3.1%), and passes the marks that were set beforehand.", "check_of_the_search": "Of 139 random reactions that were searched again, with 2.5 times the effort and other random starts, 0 of 263 species and 2 of 32 saddles came out over 4 kJ/mol lower. The largest fall in a barrier was 41 kJ/mol (13%). The reaction enthalpies moved by a mean of 0.1 kJ/mol (0.04%). That leaves out 1 whose repeat hadn't ended.", "products_less_reactants": {"enthalpy_at_298_K_kJ_per_mol": {"ωB97M-V": 223.4, "PBE0-D3(BJ)": 230.9, "r²SCAN-D4": 225.5, "ωB97M(2)": 225.1, "CCSD(T)": 231.3}, "agreement": "The 5 values agree on its sign. They span 8 kJ/mol, or 4% of ωB97M-V's.", "its_parts_kJ_per_mol": {"ωB97M-V electronic energy": 231.5, "spin–orbit shift": 0.0, "PBE0-D3(BJ) zero-point energy": -10.8, "heating to 298 K": 2.7}, "PBE0-D3(BJ)_entropy_at_298_K_J_per_mol_K": 202, "ωB97M-V_Gibbs_energy_at_1_bar_kJ_per_mol": {"298 K": 163, "500 K": 122, "700 K": 82}, "D3(BJ)_dispersion's_part_of_PBE0's_value_kJ_per_mol": 38.3}, "ceilings_on_the_rate": {"method": "A rough ceiling, as no path was searched: the equilibrium constant, times the rate at which the two products would rejoin if every collision of hard spheres 5 Å across did so, and at most kT/h. A barrier to rejoining, a change of spin or the need to line up makes the real rate lower, perhaps by powers of ten. It's the forward rate alone, in the high-pressure limit, so a small molecule at a reactor's pressure can be far slower, and a surface far faster. The rates aren't checked against measurements, and an error of 10 kJ/mol changes one 8-fold at 300 °C. The methods share their entropies, whose error can be tenfold too, and isn't in the spread.", "200 °C": {"log10_of_the_rate_per_s": {"ωB97M-V": -4.6, "PBE0-D3(BJ)": -5.5, "r²SCAN-D4": -4.9, "ωB97M(2)": -4.8, "CCSD(T)": -5.5}, "spread_across_methods_in_powers_of_ten": 0.9, "in_ωB97M-V": {"set_by": "the products' parting", "ΔH_kJ_per_mol": 222, "log10_of_the_prefactor_of_exp(−ΔH/RT)_per_s": 19.8}}, "300 °C": {"log10_of_the_rate_per_s": {"ωB97M-V": -0.4, "PBE0-D3(BJ)": -1.1, "r²SCAN-D4": -0.6, "ωB97M(2)": -0.6, "CCSD(T)": -1.1}, "spread_across_methods_in_powers_of_ten": 0.7, "in_ωB97M-V": {"set_by": "the products' parting", "ΔH_kJ_per_mol": 220, "log10_of_the_prefactor_of_exp(−ΔH/RT)_per_s": 19.7}}, "400 °C": {"log10_of_the_rate_per_s": {"ωB97M-V": 2.6, "PBE0-D3(BJ)": 2.0, "r²SCAN-D4": 2.4, "ωB97M(2)": 2.4, "CCSD(T)": 1.9}, "spread_across_methods_in_powers_of_ten": 0.6, "in_ωB97M-V": {"set_by": "the products' parting", "ΔH_kJ_per_mol": 219, "log10_of_the_prefactor_of_exp(−ΔH/RT)_per_s": 19.5}}}, "species": [{"species": "[Be(NMe2)2]2", "name": "bis(dimethylamido)beryllium dimer", "formula": "C8H24Be2N4", "spin": "singlet", "starts_relaxed": {"by the learned potential": 72, "by DFT, until clearly higher": 1}, "in_PBE0-D3(BJ)": {"bonds_to_the_centre": [{"ligand": "NMe2", "count": 2, "distances_Å": {"Be–N": 1.53}, "bond_order": 0.49, "relaxed_force_constant_N_per_m": 392, "ligand's_intrinsic_charge_e": -0.8}, {"ligand": "NMe2", "count": 2, "binds": "bridging", "distances_Å": {"Be–N": [1.692, 1.693]}, "sum_of_those_bonds'_orders": 0.55, "ligand's_intrinsic_charge_e": -0.75}], "angles_degrees": {"N–Be–N": [99, 131]}, "distance_between_the_centres_Å": 2.205, "bond_order_between_the_centres": 0.0, "centre's_charge_e": {"intrinsic": 1.55, "Bader": 1.69}, "dipole_moment_D": 0.01, "highest_filled_level_eV": -5.61, "orbital_gap_eV": 5.3, "zero_point_energy_kJ_per_mol": 883.5, "entropy_at_298_K_J_per_mol_K": 570, "strongest_harmonic_infrared_bands_[cm⁻¹,km/mol]": [[985, 246], [1094, 406], [1362, 425], [2955, 577], [2975, 250]], "atoms_Å": "Be 0.000 0.000 0.000; C -1.502 -2.025 -0.720; N -1.349 -0.686 -0.225; C -2.622 -0.071 0.031; H -2.072 -2.057 -1.662; H -0.530 -2.485 -0.910; H -2.038 -2.672 -0.007; H -3.243 -0.012 -0.876; H -3.209 -0.628 0.778; H -2.495 0.946 0.407; C 1.993 -1.660 0.619; N 1.577 -0.563 -0.244; C 1.944 -0.834 -1.628; H 3.078 -1.808 0.586; H 1.718 -1.458 1.656; H 1.517 -2.604 0.327; H 1.467 -1.748 -1.999; H 3.028 -0.954 -1.739; H 1.634 -0.011 -2.275; Be 1.944 0.990 0.321; C 4.565 1.065 0.281; N 3.292 1.678 0.541; C 3.445 3.018 1.035; H 5.147 1.622 -0.470; H 4.439 0.047 -0.092; H 5.191 1.009 1.185; H 3.975 3.666 0.319; H 4.020 3.052 1.973; H 2.473 3.476 1.231; C -0.053 2.655 -0.281; N 0.367 1.551 0.571; C 0.004 1.810 1.958; H -1.139 2.801 -0.243; H 0.218 2.460 -1.321; H 0.423 3.597 0.016; H 0.482 2.721 2.336; H -1.080 1.928 2.073; H 0.316 0.981 2.597"}}, {"species": "Be(NMe2)2", "name": "bis(dimethylamido)beryllium", "formula": "C4H12BeN2", "spin": "singlet", "starts_relaxed": {"by the learned potential": 32, "by DFT, until clearly higher": 1}, "in_PBE0-D3(BJ)": {"bonds_to_the_centre": [{"ligand": "NMe2", "count": 2, "distances_Å": {"Be–N": 1.507}, "bond_order": 0.5, "relaxed_force_constant_N_per_m": 437, "ligand's_intrinsic_charge_e": -0.78}], "angles_degrees": {"N–Be–N": [180]}, "centre's_charge_e": {"intrinsic": 1.57, "Bader": 1.69}, "dipole_moment_D": 0.0, "highest_filled_level_eV": -6.06, "orbital_gap_eV": 5.78, "zero_point_energy_kJ_per_mol": 436.4, "entropy_at_298_K_J_per_mol_K": 386, "strongest_harmonic_infrared_bands_[cm⁻¹,km/mol]": [[1223, 129], [1457, 176], [1572, 355], [2969, 441], [2999, 228]], "atoms_Å": "Be 0.000 0.000 0.000; C -1.626 1.568 1.291; N -1.257 0.270 0.787; C -2.231 -0.737 1.119; H -1.727 1.566 2.386; H -2.588 1.907 0.880; H -0.874 2.317 1.031; H -3.220 -0.501 0.700; H -2.358 -0.838 2.206; H -1.933 -1.714 0.730; C 2.521 -0.617 -0.195; N 1.257 -0.266 -0.789; C 1.334 -0.192 -2.225; H 2.880 -1.595 -0.548; H 3.303 0.118 -0.436; H 2.442 -0.669 0.893; H 0.366 0.073 -2.656; H 2.063 0.562 -2.555; H 1.642 -1.151 -2.666"}}], "notes_on_the_results": {"remarks": ["The dimer is bridged by 2 NMe2."]}, "run_times": ["search over shapes, conformers and spins, with the learned potential OrbMol-v2, 2 runs (19 to 38 atoms): 99 to 758 s each on 4 vCPUs (AMD EPYC).", "PBE0-D3(BJ) relaxations and vibrations, in the DFT code (38 atoms): 292 s on 16 vCPUs (AMD EPYC).", "single points in four functionals, with PBE0's charges and bond orders, in the DFT code (38 atoms): 199 s on 16 vCPUs (AMD EPYC).", "PBE0-D3(BJ) relaxations and vibrations, in the DFT code (19 atoms): 77 s on 8 vCPUs (AMD EPYC).", "single points in four functionals, with PBE0's charges and bond orders, in the DFT code (19 atoms): 71 s on 8 vCPUs (AMD EPYC).", "CCSD(T) in a triple-zeta basis, and MP2 in a quadruple-zeta one, in the DFT code (38 atoms): 77 s on one H200.", "CCSD(T) in a triple-zeta basis, and MP2 in a quadruple-zeta one, in the DFT code (19 atoms): 168 s on 16 vCPUs (AMD EPYC)."]}